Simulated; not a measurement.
{"formula": "YCo2B2C", "space_group": "I4/mmm", "property": "magnetocrystalline anisotropy and orbital moments", "method": {"name": "r²SCAN with spin–orbit coupling, in the projected form, by second variation, summed by tetrahedra", "program": "dft", "known_error": "On 20 ferromagnetic metals in our tests, given their measured structures and orders, it had the measured easy direction for 16 and the anisotropy constant within a factor of two for 10, but another order can reverse its sign. r²SCAN has no unique form for spins that can tilt. On 60 random magnets with small cells, in the DFT code but with smearing, older PAW data and coarser k-meshes, the spin–orbit part in its multicollinear form, which we trust less, differed from the projected form's by a median of 21%, and had the other sign for 6. In the projected form, second variation came within 10% of self-consistent runs for 56 of the 58 of those that had both."}, "notes": ["The anisotropy is for 0 K, and includes the dipolar energy. We haven't tested the orbital moments against measurements.", "The remaining notes are on the crystal's structure and ground state.", "r²SCAN puts the magnetic metals Cr, Fe and Co too low in energy beside many of their compounds, so one that has been made can seem unstable, most of all where that element is among its competing phases.", "r²SCAN can give a metal moments that are too large, or that the real one lacks, and can choose the wrong order."], "structure": {"cell": {"a": 3.494, "c": 10.543}, "sites": [["Y", "2a", 0, 0, 0], ["Co", "4d", 0, 0.5, 0.25], ["B", "4e", 0, 0, 0.3575], ["C", "2b", 0, 0, 0.5]], "relaxed_in": "r²SCAN", "starting_structure": "a calculated one from the Materials Project"}, "values": {"anisotropy_constant_MJ_per_m3": -0.61, "anisotropy_energy_meV_per_magnetic_atom": -0.12, "easy_plane_at_right_angles_to": "c", "direction_is_clear_of_the_k_point_error": true, "orbital_moments_μB": {"spins along c": {"Co": 0.035}, "spins along a": {"Co": 0.062}}}, "ground_state": {"method": "r²SCAN", "program": "dft", "energy_above_hull_meV_per_atom": 31, "magnetic_order": "antiferromagnetic"}, "notes_on_the_results": {"notes": ["In the calculated order, spins are parallel out to 4.94 Å, and opposed in all of the Co–Co pairs at 5.27 Å and in none at 5.53 Å. The real crystal's pattern can be another.", "Spin–orbit coupling is added to the collinear state by second variation. In r²SCAN the spin moments within atomic spheres are Co ±1.03, B ±0.05 μB.", "The spins lie in the plane at right angles to c. Along c they cost 0.123 meV per magnetic atom more, so K = −0.61 MJ/m³, to within about 0.04 from the k-points and how they are summed.", "In meV per magnetic atom, the energy along a less that along c is made of −0.107 from spin–orbit coupling in second variation with smearing, +0.003 from removing the smearing and −0.020 from the dipolar fields between the atoms (without a sample's shape). Half the change in each element's spin–orbit energy is Y −0.010, Co −0.095, B +0.000, C +0.000. That splits what two elements cause together equally between them, and would add up to the first part if second order were exact.", "Orbital moments are means over a site's atoms, projected on orthogonalised (Löwdin) atomic orbitals, in second variation, and positive where parallel to the atom's spin.", "The dipolar part is summed over the spin density of the run without spin–orbit coupling. It leaves out each atom's field on itself, taking an atom to be all the points that lie nearest to it.", "In its projected form, r²SCAN sees the spin density only along the direction that is being tested, so a tilt of the spins away from that direction has no exchange field.", "The finest k-mesh has 2,304 points. The directions' energies are summed on it by tetrahedra, which have no smearing but converge more slowly with the k-mesh. The density, the spin and orbital moments and the elements' shares have a Gaussian smearing of 0.1 eV. The PAW data and the cutoff, of 561 eV, are the defaults of the DFT code."]}, "run_times": {"this_property": ["r²SCAN single point (12 atoms, 288 k-points, spin-polarised): 22 s on 4 vCPUs (Intel Xeon).", "NumPy and SciPy, dipolar sum over the spin density: 8 s on 4 vCPUs (Intel Xeon).", "r²SCAN single point with force-theorem magnetic anisotropy, continued from the converged state (12 atoms, 288 k-points, 2,304-point k-mesh for the non-self-consistent bands, spin-polarised): 3.4 min on 4 vCPUs (Intel Xeon).", "Together these used 16 vCPU-minutes."]}}